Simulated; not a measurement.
{"formula": "AgInF6", "space_group": "R-3", "property": "relaxed structure and formation energy", "method": {"name": "r²SCAN", "program": "dft", "known_error": "On oxides and halides in our tests, it missed measured formation enthalpies by 0.07 eV per atom and volumes by 1% on average. Its competing phases and elements may have used any of our builds. Put on one zero, their energies agreed within 0.13 meV per atom in nine of ten, but about one magnetic run in fifty ended in another state."}, "notes": ["A learned potential took the relaxation's first steps, and DFT finished it. No distortion of lower symmetry was looked for, except any that an order of spins or orbitals brings, so the crystal may be unstable against one.", "The hull is built from a list of measured and predicted phases of these elements, in the same method. Most of those were relaxed by a learned potential and then loosely by DFT, which in a few left the potential's cell as it was.", "In our tests the cohesive energies of 22 transition metals missed by 0.4 eV per atom on average, and a compound carries its elements' errors in proportion.", "The formation energy is relative to fcc Ag, tetragonal In and F₂ molecules.", "Our list of phases has no other structure of this formula, so none was compared.", "Its gap is called direct or indirect in the zone of the magnetic cell, which is twice as large as the crystal's primitive cell and folds its bands.", "r²SCAN can choose the wrong magnetic order, or give one to a crystal that really has none."], "caution": "Some of these results are doubtful; see the notes after them.", "structure": {"cell": {"a": 5.139, "c": 14.564}, "sites": [["Ag", "3a", 0, 0, 0], ["In", "3b", 0, 0, 0.5], ["F", "18f", 0.0025, 0.3459, 0.7504]], "relaxed_in": "r²SCAN", "before_relaxation": {"source": "a calculated one from the Alexandria database", "space_group": "R-3", "cell": {"a": 5.292, "c": 14.744}, "sites": [["Ag", "3a", 0, 0, 0], ["In", "3b", 0, 0, 0.5], ["F", "18f", 0.0009, 0.3505, 0.7507]]}}, "values": {"formation_energy_eV_per_atom": -1.943, "energy_above_hull_meV_per_atom": 41, "cohesive_energy_eV_per_atom": 3.26, "band_gap_eV": 1.36, "gap_is_direct": false, "least_direct_gap_eV": 1.39, "density_g_per_cm3": 5.03, "volume_Å3_per_atom": 13.88, "magnetic_order": "antiferromagnetic", "kind_of_order_is_decided_in_this_method": true, "net_moment_μB_per_formula_unit": 0.0, "dimensions_of_bonding": 3, "is_polar": false, "nearest_neighbours_Å": {"Ag–F": 2.07, "In–F": 2.08}, "neighbours": {"Ag": "6 F at 2.07 Å [AgF₆ octahedron]", "In": "6 F at 2.08 Å [InF₆ octahedron]", "F": "1 Ag at 2.07 Å and 1 In at 2.08 Å (Ag–F–In 135°)"}, "shortest_distances_of_other_pairs_Å": {"Ag–In": 3.83}, "lowest_mixture_of_other_formulas": [{"formula": "AgF3", "space_group": "R-3c", "share_of_atoms": 0.5, "formation_energy_eV_per_atom": -1.162, "structure_is_from": "our own calculations"}, {"formula": "InF3", "space_group": "R-3c", "share_of_atoms": 0.5, "formation_energy_eV_per_atom": -2.804, "structure_is_from": "the Materials Project"}], "energy_above_that_mixture_meV_per_atom": 41}, "notes_on_the_results": {"notes": ["Through its 6 F, Ag shares corners with 6 In. Through its 6 F, In shares corners with 6 Ag.", "Without a U, the gap in r²SCAN of a compound with moments on an open d shell can be several times too narrow."]}, "run_times": {"relaxation_and_ground_state": ["The learned potential PET-MAD, first guess at the structure, which DFT may not use (8 atoms): 12 s on 4 vCPUs (AMD EPYC).", "r²SCAN single point, 7 runs: from 5 s (8 atoms, 98 k-points, light settings) to 16 s (8 atoms, 432 k-points, spin-polarised) on 4 vCPUs (AMD EPYC), summing to 57 s.", "r²SCAN single point, 4 runs (spin-polarised): from 6 s (16 atoms, 54 k-points, light settings) to 9 s (8 atoms, 8×8×8 k-mesh) on 16 vCPUs (AMD EPYC), summing to 31 s.", "r²SCAN relaxation (8 atoms, 98 k-points, spin-polarised, 7 steps): 21 s on 4 vCPUs (AMD EPYC).", "r²SCAN single point with band energies, 2 runs (16 atoms, 256 k-points, spin-polarised): 9 s (bands at 10 k-points) and 13 s (bands at 46 k-points) on 16 vCPUs (AMD EPYC).", "Together these used 20 vCPU-minutes."]}}